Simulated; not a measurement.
{"formula": "Ni5PtZn6", "space_group": "Cmmm", "property": "optical response and colour of a metal", "method": {"name": "r²SCAN", "program": "dft", "known_error": "In our tests on 21 metals, its reflectance near 633 nm missed the measured one by 4 percentage points in the median, but by 19 to 28 in copper, TiN and AuAl₂, and in an earlier test by 38 in VN."}, "notes": ["The spectrum is that of independent particles, without local fields or spin–orbit coupling. The free electrons' damping isn't calculated, but taken as 0.1 eV. The transitions between bands are smeared by 0.1 eV, and their lifetimes, which would smooth peaks and dips, are left out.", "A reflectance is a flat surface's at normal incidence, and the colour is that of its mirror reflection in daylight. They and ε are means over polarisations. The film is free-standing and has that mean ε, and the sunlight is AM1.5G. The sphere is far smaller than the wavelength, and a value for a range is a mean over photon energy.", "The lowest plasmon is taken as the first energy at which ε₁ rises through zero with an ε₂ under 2, or under 5 if that zero is sharp. The strongest peak of energy loss can lie far higher. Over 8 eV ε₁ often grazes zero, so the plasmon can be many eV wide, and another zero could have counted. Its energy hasn't been tested against measurement."], "values": {"unscreened_plasma_energy_of_free_electrons_eV": 6.24, "least_unscreened_plasma_energy_over_polarisations_eV": 5.31, "polarisation_of_plasmon_and_onset": "along c", "lowest_plasmon_eV": 12.94, "interband_onset_eV": null, "reflectance_percent": {"450 nm": 46, "550 nm": 57, "633 nm": 61, "650 nm": 61}, "permittivity_at_633_nm": {"ε1": -7.0, "ε2": 16}, "interband_ε2": {"0.5 eV": 20, "0.75 eV": 19, "1 eV": 22, "1.25 eV": 22, "1.5 eV": 19, "2 eV": 15, "3 eV": 8.6, "5 eV": 7.7}, "plasmonic_quality_−ε1/ε2_at_633_nm": 0.45, "colour_CIELAB": {"L*": 80, "a*": -1, "b*": 11, "C*": 11}, "sunlight_absorbed_by_an_opaque_piece_percent": 37, "daylight_through_a_10_nm_film_percent": 32, "width_of_hyperbolic_range_eV": 0.0, "absorption_of_a_small_sphere_in_water_um2_per_um3": {"400 to 700 nm": 23, "700 to 1350 nm": 5.2}, "mean_interband_ε2_from_800_to_2500_nm": 21}, "structure": {"cell": {"a": 3.845, "b": 11.554, "c": 6.509}, "sites": [["Ni", "2a", 0, 0, 0], ["Ni", "4i", 0, 0.3329, 0], ["Ni", "4j", 0, 0.3308, 0.5], ["Pt", "2d", 0, 0, 0.5], ["Zn", "4l", 0, 0.5, 0.2377], ["Zn", "8n", 0, 0.1701, 0.2443]], "relaxed_in": "r²SCAN", "starting_structure": "a calculated one from the Alexandria database"}, "ground_state": {"method": "r²SCAN", "program": "dft", "energy_above_hull_meV_per_atom": 9, "magnetic_order": "none"}, "notes_on_the_results": {"notes": ["The free electrons' plasma energy is 6.24 eV (5.4 along a, 5.3 along b and 7.7 along c). The plasmon is given for light polarised along c, where the crystal conducts best. With the transitions between bands, the lowest plasmon lies at 12.94 eV, where that polarisation's ε₁ rises through zero and ε₂, with the free electrons' part, is 1.7.", "Up to 8 eV, the mean ε₂ of the transitions between bands has local peaks of 23 at 1.1 eV and 11 at 4.0 eV. For light polarised along c, the ε₂ of the transitions between bands is already over 1 at 0.3 eV, the lowest energy that is looked at, so no onset is given. A clear window, in which it stays under 1 just above the plasmon, is looked for only where the plasmon lies under 5 eV.", "At 633 nm, depending on the polarisation, it reflects 58% along a, 58% along b and 66% along c, a contrast of 9 points by the unrounded values.", "The absorption of a small sphere of it in water has no strong, clear peak between 0.5 and 5 eV, but rises to 68 μm² per μm³ by 5 eV. The sphere's plasmon needs ε₁ near −3.5 and a small ε₂.", "From 2.87 eV to 4.71 eV, ε₁ is negative for one polarisation and positive for another, and that is the widest of several such stretches. But to count as hyperbolic it has to be larger in size than ε₂ in both, and no such range is 0.05 eV wide. Within that stretch it comes nearest at 4.60 eV, where ε is 1.5 + 10i along a, 1.2 + 10i along b and −2.3 + 7.5i along c."]}, "run_times": {"this_property": ["r²SCAN single point with independent-particle optics (12 atoms, 432 k-points, 216-point k-mesh for the optics, 170 bands, k·p interpolation between the k-points): 4.0 min on 4 vCPUs (AMD EPYC)."]}}